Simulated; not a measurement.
{"formula": "RhPtP", "space_group": "F-43m", "property": "orbital make-up of the electronic states", "method": {"name": "r²SCAN, with Löwdin's projections of the states", "program": "our DFT code", "known_error": "In our tests on 61 crystals, our DFT code and VASP agreed within 0.05 eV on a centre and 1 point on a share nine times in ten, but another choice of orbitals often changes a share by 10 to 60% of itself, and typically moves a centre by 0.1 eV, or by 0.3 for an early metal's d and 0.7 for a metal's p."}, "notes": ["Our DFT code projects the states on free atoms' orbitals, made orthogonal by Löwdin's method, and our own script averages over energy, so counts and shares are approximate.", "A shell's centre is the mean energy of the middle 80% of its filled states, over all its element's atoms, and its marks are the means around their 10% and 90% points. Its count includes its share of the bonds, so a formally empty shell has one too.", "Energies are from the Fermi level, and states are counted down to −12 eV, or −17 for P 3p. A shell may have gaps between its marks, so its centre is a mean and needn't be a level. Weight in a distant band can pull a mark far out, and the centre too.", "Densities of states are of both spins, and are converged to about 5%, except beside narrow peaks and in dips. Those at the Fermi level are averaged over about 0.1 eV, so beside a steep edge they take in its tail.", "The rest of the states lies in shells that aren't named, such as most elements' outer s, or in no orbital, as between the atoms. Most metals' empty p shells aren't projected on, so their neighbours' counts and shares take in part of that weight.", "These states are calculated without spin–orbit coupling, which would split Pt 5d."], "caution": "The crystal's structure or ground state is in some doubt; see the notes after the results.", "values": {"filled_shells": {"Rh 4d": {"electrons_per_atom": 8.3, "centre_eV": -3.66, "lower_mark_eV": -6.8, "upper_mark_eV": -1.7}, "Pt 5d": {"electrons_per_atom": 8.8, "centre_eV": -4.93, "lower_mark_eV": -7.5, "upper_mark_eV": -2.4}, "P 3p": {"electrons_per_atom": 3.4, "centre_eV": -6.89, "lower_mark_eV": -8.6, "upper_mark_eV": -2.7}}, "states_at_the_fermi_level_per_eV_per_atom": 0.7, "mean_states_per_eV_per_atom_in_ranges_from_the_fermi_level": {"−1.5 to 0 eV": 0.25, "−0.3 to 0 eV": 0.29, "0 to 0.3 eV": 0.99, "0 to 1.5 eV": 0.65}, "shares_at_the_fermi_level_percent": {"Rh 4d": 45, "Pt 5d": 24, "P 3p": 21, "the rest": 10}, "states_at_the_fermi_level_per_eV_per_atom_of_its_element": {"Rh 4d": 0.94, "Pt 5d": 0.51, "P 3p": 0.45}}, "structure": {"cell": {"a": 5.598}, "sites": [["Rh", "4a", 0, 0, 0], ["Pt", "4b", 0.5, 0.5, 0.5], ["P", "4c", 0.25, 0.25, 0.25]], "relaxed_in": "r²SCAN", "starting_structure": "a calculated one from the Alexandria database"}, "ground_state": {"method": "r²SCAN", "program": "our DFT code", "energy_above_hull_meV_per_atom": 72, "magnetic_order": "none"}, "notes_on_the_results": {"notes": ["Within 1.5 eV of the Fermi level the density of states, per eV and atom and averaged over about 0.1 eV, is highest (1.01) at +0.10 eV. It stays above half of that from −0.08 to +0.88 eV. Within 1.5 eV of the Fermi level it is lowest (0.18) at −0.45 eV.", "The remaining notes are on the crystal's structure and ground state.", "Spin–orbit coupling takes the ground state's density of states at the Fermi level from 0.70 to 0.50 per eV per atom. So large a change may come from a sharp peak, and is then unreliable."]}, "run_times": {"this_property": ["Our DFT code, r²SCAN single point with density of states (3 atoms, 11×11×11 k-mesh, 20×20×20 k-mesh for the density of states): 12 s on 4 vCPUs (AMD EPYC)."]}}